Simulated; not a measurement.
{"formula": "Mg2SiSe4", "space_group": "Pnma", "property": "point defect", "of": {"defect": "Se on Si's site"}, "method": {"name": "r²SCAN supercell at one k-point, searched from several starting structures in PBEsol, corrected for its size, and set against HSE06's band edges", "program": "VASP 6.6.1, with our DFT code for the band edges and the permittivity, and pydefect 0.10.1 for the correction", "known_error": "This sort of defect wasn't checked systematically, but donors' levels deeper than 0.1 eV were 0.4 eV from measured ones on average, and anion vacancies' 0.6 eV; formation energies were 0.5 eV off for Schottky and Frenkel pairs, nearly all in halides, and a like calculation of neutral oxygen vacancies was 0.8 eV off."}, "notes": ["Charges from +2 to −4 were calculated, in a supercell of 56 atoms whose images lie 10.0 Å apart. There, at one mean-value k-point, away from Γ, VASP relaxed 25 defect structures with PBEsol, and then, with r²SCAN, the best at each charge that the defect held. A relaxation stops, often at its first step in the second functional, once it is predicted to gain under 4 meV more in the first or 8 meV in the second, and that gain is counted. One that runs out of steps may have up to 50 meV left. The size correction (after Kumagai and Oba) uses a static permittivity of 9.4 to 10.7 by axis.", "The remaining notes are on the crystal's structure and ground state.", "The gap in r²SCAN is typically 20 to 30% too narrow, by our tests."], "caution": "Some of these results are doubtful; see the notes after them.", "values": {"host_band_gap_eV": 3.07, "stable_charges": [2, 1, 0, -1, -2, -4], "transition_levels": [{"charges": "+2/+1", "above_valence_band_eV": 0.14, "below_conduction_band_eV": 2.93}, {"charges": "+1/0", "above_valence_band_eV": 0.67, "below_conduction_band_eV": 2.4}, {"charges": "0/-1", "above_valence_band_eV": 1.69, "below_conduction_band_eV": 1.37}, {"charges": "-1/-2", "above_valence_band_eV": 2.04, "below_conduction_band_eV": 1.02}, {"charges": "-2/-4", "above_valence_band_eV": 2.98, "below_conduction_band_eV": 0.09}], "formation_energy_with_fermi_level_at_valence_band_top_eV": {"+2": 0.97, "+1": 1.11, "0": 1.78, "-1": 3.47, "-2": 5.51, "-3": 8.6, "-4": 11.47}, "formation_energy_with_fermi_level_in_mid_gap_eV": 1.78, "growth_for_these_energies": {"favours_the_defect": "most", "chemical_potentials_from_elements_at_0_K_eV": {"Se": 0.0, "Si": -1.64}, "in_equilibrium_with": ["elemental Se", "solid MgSe₂ from the Materials Project"]}, "opposite_growth": {"chemical_potentials_from_elements_at_0_K_eV": {"Se": -0.85, "Si": 0.0}, "in_equilibrium_with": ["elemental Si", "solid MgSe from the Materials Project"], "adds_to_formation_energy_eV": 2.49}, "unpaired_electrons": {"+2": 0, "+1": 1, "0": 0, "-1": 1, "-2": 0, "-4": 0}, "capture_of_a_carrier": {"charge_before": -1, "captures": "hole", "zero_phonon_line_eV": 1.69, "relaxation_energy_eV": 0.88, "mean_phonon_energy_meV": 13, "huang_rhys_factor": 66.7, "classical_barrier_to_nonradiative_capture_eV": 0.19, "emission_peak_if_radiative_eV": 0.81, "emission_width_at_300_K_eV": 0.51}}, "structure": {"cell": {"a": 13.405, "b": 7.831, "c": 6.254}, "sites": [["Mg", "4a", 0, 0, 0], ["Mg", "4c", 0.2318, 0.25, 0.4939], ["Si", "4c", 0.4111, 0.25, 0.9045], ["Se", "4c", 0.0677, 0.25, 0.7431], ["Se", "4c", 0.4076, 0.25, 0.2646], ["Se", "8d", 0.1673, 0.5212, 0.2491]], "relaxed_in": "r²SCAN", "starting_structure": "a calculated one from the Materials Project"}, "ground_state": {"method": "r²SCAN", "program": "our DFT code", "energy_above_hull_meV_per_atom": 0, "magnetic_order": "none"}, "notes_on_the_results": {"notes": ["Aligned by the mean electrostatic potential, HSE06's valence-band top lies 0.35 eV below r²SCAN's, and its conduction-band bottom 0.11 eV above r²SCAN's, whose gap is 2.61 eV with the supercell's settings. Unless it is said below, a deep level stays put while those edges move, so its depth changes by that edge's shift.", "The level (−2/−4) takes more than one electron at once (negative U), and there the charge −3 lies 0.11 eV higher.", "At a charge of +2, it has 4 Se at 2.37 to 2.42 Å, where Si had 4 Se at 2.25 to 2.29 Å. At a charge of +1, with one unpaired electron and 75% of the atoms' spin on four Se, it has 4 Se at 2.43 to 2.48 Å, where Si had 4 Se at 2.25 to 2.29 Å. At a charge of 0, it has 4 Se at 2.46 to 2.54 Å, where Si had 4 Se at 2.25 to 2.29 Å. At a charge of −1, with one unpaired electron and 90% of the atoms' spin on two Se, it has 4 Se at 2.50 to 3.03 Å, where Si had 4 Se at 2.25 to 2.29 Å, and lies 0.6 Å off the site. At a charge of −2, it has 3 Se at 2.46 to 2.60 Å, where Si had 4 Se at 2.25 to 2.29 Å (of which 1 Se is now 3.51 Å away), and lies 0.9 Å off the site.", "At a charge of −1 the defect can capture a hole from the valence-band top, which frees 1.69 eV. The atoms then move, by 6.3 amu^½ Å in mass-weighted distance, and give 0.88 eV to phonons, so the emission peaks at 0.81 eV. Of that relaxation, 0.13 eV is the correction for the cell's size, mostly for the ions' polarisation beyond it. The motion and its forces are only those within the cell. By the forces that set off that motion, the phonons' mean energy is 13 meV, and so the Huang–Rhys factor is 67. That makes the band 0.25 eV wide at half its height in the cold, and 0.51 eV at 300 K. The two states' parabolas cross 0.19 eV up, which is the classical barrier to capture without light. Any error in HSE06's gap passes into these energies. Stiff modes rule the phonons' mean energy, so the Huang–Rhys factor is a lower bound. In our tests in GaN, this method's emission peaks were 0.15 to 0.9 eV too low.", "That near the valence-band top, and at so high a charge, (+2/+1) may not lie in the gap at all, given the error of the correction for the cell's size. That near the conduction-band bottom, and at so high a charge, (−2/−4) may not lie in the gap at all, given the error of the correction for the cell's size.", "With the Fermi level less than 0.31 eV below the conduction-band bottom its energy is below zero, so it would form until it had pushed the Fermi level back.", "The size correction reaches 2.4 eV, so the energy at a charge of −4 is less sure. The level (+2/+1) lies inside r²SCAN's own valence band, and would leave the gap if it moved with that edge to HSE06's. The level (−2/−4) lies inside r²SCAN's own conduction band, and would leave the gap if it moved with that edge to HSE06's. Its structure at a charge of −4 isn't described here, and may differ by bonds that are broken or made. Only the nearest neighbours are listed, so longer bonds may be left out. HSE06 often makes so wide a gap too narrow, by a few tenths of an eV or, in the widest, by over 2 eV, so levels may lie further from one edge or both than is given, and one just inside the true gap may be missed. The edges' error also passes into the formation energies of charged states, and of those with a shallow or localised carrier."]}, "run_times": {"this_property": ["Our DFT code, r²SCAN single point (28 atoms, 18 k-points): 23 s on 4 vCPUs (AMD EPYC).", "Our DFT code, HSE06 single point (28 atoms, 18 k-points): 1.9 min on 32 vCPUs (AMD EPYC).", "Our DFT code, r²SCAN single point with band energies (28 atoms, 32 k-points, bands at 4 k-points): 14 s on 16 vCPUs (AMD EPYC).", "Our DFT code, r²SCAN DFPT Γ-point phonons, permittivity and Born charges with their ground state (28 atoms, 24 k-points, further k-points of its own for the field's response): 3.7 min on 16 vCPUs (AMD EPYC).", "pydefect, finite-size charge corrections, 27 runs: 2 to 3 s each on 4 vCPUs, summing to 67 s.", "Its runs, timed or not, include those on the perfect crystal, and any on an element, but not those behind its hull of competing phases."]}}